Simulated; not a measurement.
{"formula": "NbOBr3", "space_group": "P-42_1m", "property": "relaxed structure and formation energy", "method": {"name": "r²SCAN+rVV10", "program": "dft", "known_error": "On crystals of molecules or chains in our tests, it missed measured formation enthalpies by 0.07 eV per atom and volumes by 3% on average. Its competing phases and elements may have used one too. Put on one zero, their energies agreed within 0.13 meV per atom in nine of ten, but about one magnetic run in fifty ended in another state."}, "notes": ["A learned potential took the relaxation's first steps, and DFT finished it. No distortion of lower symmetry was looked for, except any that an order of spins or orbitals brings, so the crystal may be unstable against one.", "The hull is built from a list of measured and predicted phases of these elements, in the same method. Most of those were relaxed by a learned potential and then loosely by DFT, which in a few left the potential's cell as it was.", "In our tests the cohesive energies of 22 transition metals missed by 0.4 eV per atom on average, and a compound carries its elements' errors in proportion.", "A label such as Br1 counts that element's sites, in the structure's order.", "The formation energy is relative to bcc Nb, O₂ molecules and solid Br₂.", "The gap of a halide in r²SCAN+rVV10 is typically 25 to 35% too narrow, by our tests."], "caution": "Some of these results are doubtful; see the notes after them.", "values": {"formation_energy_eV_per_atom": -1.568, "energy_above_hull_meV_per_atom": 0, "cohesive_energy_eV_per_atom": 4.38, "band_gap_eV": 2.23, "gap_is_direct": true, "least_direct_gap_eV": 2.23, "density_g_per_cm3": 4.45, "volume_Å3_per_atom": 26.02, "magnetic_order": "none", "dimensions_of_bonding": 1, "is_polar": false, "nearest_neighbours_Å": {"Nb–O": 1.79, "Nb–Br": 2.44}, "neighbours": {"Nb": "2 O at 1.79 and 2.11 Å (170° apart) and 4 Br (2 at 2.44 and 2 at 2.71 Å) [NbO₂Br₄ octahedron, uneven bonds, angles 80 to 100°]", "O": "2 Nb at 1.79 and 2.11 Å (170° apart)", "Br1": "2 Nb at 2.71 Å (99° apart)", "Br2": "1 Nb at 2.44 Å"}, "shortest_distances_of_other_pairs_Å": {"Nb–Nb": 3.88}, "lowest_mixture_of_other_formulas": [{"formula": "NbBr5", "space_group": "Pnma", "share_of_atoms": 0.6, "formation_energy_eV_per_atom": -1.008, "structure_is_from": "the Materials Project"}, {"formula": "NbO2Br", "space_group": "Pnma", "share_of_atoms": 0.4, "formation_energy_eV_per_atom": -2.374, "structure_is_by_analogy": true}], "energy_above_that_mixture_meV_per_atom": -14}, "measured": ["Measured on NbOBr3 (phase not stated): formation enthalpy -179.3 kcal/mol (298 K).", "Measured on NbOBr3 (phase not stated): formation enthalpy -179.3 kcal/mol, or -1.555 eV/atom (298 K)."], "structure": {"cell": {"a": 11.576, "c": 3.884}, "sites": [["Nb", "4e", 0.1255, 0.6255, 0.204], ["O", "4e", 0.1153, 0.6153, 0.7458], ["Br", "4e", 0.3933, 0.8933, 0.7381], ["Br", "8f", 0.1058, 0.8346, 0.2532]], "relaxed_in": "r²SCAN+rVV10", "before_relaxation": {"source": "a calculated one from the Materials Project", "space_group": "P-42_1m", "cell": {"a": 11.875, "c": 3.938}, "sites": [["Nb", "4e", 0.124, 0.624, 0.2022], ["O", "4e", 0.1145, 0.6145, 0.7442], ["Br", "4e", 0.3966, 0.8966, 0.7395], ["Br", "8f", 0.1029, 0.8285, 0.2529]]}}, "notes_on_the_results": {"notes": ["Through its 2 O and 4 Br, Nb shares an edge with 1 Nb, and corners with 2 Nb (Nb–O–Nb 170°).", "The strongest bonds, judged by their lengths, form chains, and the shortest contact between those is Br–Br at 3.74 Å.", "Another structure of this formula, one built by analogy with a form of NbOI₃, in space group C2, is level with the crystal, and has nearly the same volume.", "No moments survive from a start with parallel spins.", "The band gap is direct, at Γ."]}, "run_times": {"relaxation_and_ground_state": ["r²SCAN+rVV10 single point (20 atoms, 16 k-points, spin-polarised): 28 s on 4 vCPUs (AMD EPYC).", "r²SCAN+rVV10 relaxation, 2 runs (20 atoms): 13 s (80 k-points, 2 steps) and 18 s (16 k-points, 9 steps) on 16 vCPUs (AMD EPYC).", "r²SCAN+rVV10 single point with band energies (20 atoms, 16 k-points, bands at 39 k-points): 19 s on 16 vCPUs (AMD EPYC).", "r²SCAN+rVV10 single point with band energies (20 atoms, 16 k-points, bands at 3 k-points): 16 s on 4 vCPUs (AMD EPYC).", "Together these used 16 vCPU-minutes."]}}